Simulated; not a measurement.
{"material": "amorphous SiO₂/largely crystalline HfO₂ with an oxide layer of 75% In and 25% Sr", "family": "dipole layers between amorphous silica and largely crystalline hafnia", "design": {"dopant": "In", "codopant": "Sr", "share": 25}, "added_cations_1e14_per_cm2": {"In": 5.44, "Sr": 1.81}, "method": "Learned potentials made this structure. NEP89 quenched the two films, and PET-MAD relaxed them, and then, with every mass set to 25 u, melted the middle of the stack at 5000 K, held it at 3200 K for 4.5 ps, cooled it to 1400 K in 9 ps and then to 100 K, and relaxed it. r²SCAN at 500 eV (PAW, Γ point, dipole correction) then relaxed it for up to 12 steps, towards 0.12 eV/Å. Atoms tagged 0 stayed where the potentials put them, and those tagged 2 moved as one body. The undoped stacks' and crystalline oxides' values were calculated beforehand in the DFT code, with the same PAW files. A threshold shift is the vacuum step of a blank, which is the same stack with a layer of HfO₂, less this stack's.", "check_against_measurements": "This method missed its check: for six elements, differences between mean shifts were 0.32 V off, where 0.25 was allowed and predicting no change gives 0.44. That supports a large change's direction, and not its size. The other quantities are unchecked. No measured shift was compared for In. Measured with Sr alone, in other stacks: the most negative of five caps of unknown dose (Kirsch et al., Applied Physics Letters, 2008), whose shifts were 0.25 to 0.6 V in size (Sivasubramani et al., VLSI Symposium 2007).", "limits": "There is no silicon channel, gate metal or fixed charge, and the layer was put at the interface by hand. The potentials have no explicit long-range electrostatics. PET-MAD's energies favour large dipoles more than r²SCAN's do, so it probably exaggerates differences between layers. The slab's free faces can set its gap. The melt's height is fixed by an assumed volume for each oxide, which the added thickness mostly repeats.", "note": "This is one small glass. Its step scatters from glass to glass by 0.6 to 1.2 V, depending on the layer, so only the mean of many is a prediction. A state's shares are as the DFT code divides it among the atoms, and another division would give other shares.", "zero_of_the_shifts": "The blank only adds HfO₂ to HfO₂, which should shift nothing, yet its vacuum step lies 0.26 ± 0.05 V from that of the stack with no layer, for an unknown cause. So the zero of these shifts is unsure by about that much, and those from the blank were mostly more negative than the measured ones.", "threshold_shift_of_all_cells_V": {"mean": -0.549, "standard_error": 0.076, "cells": 127, "mean_from_the_stack_with_no_layer": -0.278}, "r2SCAN": {"vacuum_step_hafnia_less_silica_eV": -2.276, "slab_gap_eV": 2.704, "highest_filled_state_shares": {"Si": 0.01, "O": 0.95, "Hf": 0.01, "In": 0.02, "Sr": 0.01}, "lowest_empty_state_shares": {"Si": 0.02, "O": 0.56, "Hf": 0.07, "In": 0.33, "Sr": 0.01}, "threshold_shift_V": 0.802, "largest_force_left_eV_per_angstrom": 0.07, "dopants": {"In": {"effective_coordination_number": 4.64, "oxygen_bond_angstrom": 2.14, "share_of_its_oxygens_on_Si": 0.41, "share_of_its_oxygens_on_Hf": 0.45}, "Sr": {"effective_coordination_number": 5.08, "oxygen_bond_angstrom": 2.52, "share_of_its_oxygens_on_Si": 0.8, "share_of_its_oxygens_on_Hf": 0.0}}, "Si_O_Si_bridges": 41, "oxygens_on_one_Si": 14, "O_O_bonds": 0}, "structure_from_the_learned_potentials": {"cell_angstrom": [10.5, 10.5, 29.0], "elements": "Si Si O O O O O Si O O Si O O O Si O O O Si O O Si Si O O O O Si O O O O Si O Si O Si O Si O O O O O Si O Si Si Si O O Si Si O O O O O O Si O O O O O Si O Si Si O Si O O O O Hf O Hf Hf Hf O O O O O O Hf Hf Hf O O O Hf Hf Hf O O O O O Hf O O O O Hf Hf O O Hf O Hf O O O Hf Hf O O O Hf Hf O O Hf O Hf Hf O Hf O Hf O O O O O O O O O O O O In O In O O In O O O O O In Sr O In Sr In O O", "tags": "0001110101000000110010010001101100011110110111111000000001011011000101102221221221121121121221121121222211112222121212121211112221221111111122221111111111111111111", "positions_angstrom": [[7.484, 8.54, 6.234], [7.099, 0.85, 6.223], [1.597, 6.34, 5.892], [6.554, 9.55, 14.329], [5.035, 4.883, 12.229], [8.48, 9.486, 11.776], [4.735, 9.194, 8.901], [1.545, 7.942, 10.966], [6.748, 2.186, 5.356], [0.14, 0.47, 11.019], [2.865, 2.581, 6.359], [6.34, 3.605, 7.467], [8.898, 7.745, 6.281], [1.711, 3.65, 5.922], [1.023, 4.974, 6.534], [5.766, 0.5, 7.122], [2.09, 7.641, 15.041], [1.005, 4.467, 12.76], [5.43, 6.338, 5.998], [4.28, 2.982, 5.719], [6.068, 2.693, 11.097], [6.027, 9.98, 8.373], [9.657, 0.68, 8.053], [9.874, 2.874, 11.371], [5.428, 6.012, 7.613], [2.886, 7.628, 7.849], [1.308, 4.886, 8.136], [5.367, 4.469, 16.621], [1.767, 6.525, 10.217], [9.919, 5.189, 6.342], [6.539, 0.396, 9.618], [10.188, 8.256, 14.368], [6.574, 5.019, 8.25], [10.076, 2.051, 8.847], [5.82, 3.424, 5.926], [1.758, 2.429, 10.262], [5.629, 1.165, 10.727], [3.997, 4.2, 17.517], [1.288, 8.558, 14.0], [6.456, 7.503, 5.568], [4.123, 1.285, 10.097], [10.145, 5.202, 10.403], [7.07, 8.876, 7.782], [1.793, 7.888, 12.566], [5.311, 4.148, 10.844], [6.365, 4.917, 9.839], [10.17, 4.399, 11.857], [5.998, 0.459, 13.665], [9.642, 9.719, 10.694], [3.097, 2.569, 7.959], [2.08, 8.963, 5.763], [1.762, 10.338, 6.593], [2.645, 7.499, 6.244], [8.332, 1.097, 7.243], [2.472, 10.2, 8.037], [7.482, 9.965, 5.422], [10.321, 6.966, 8.292], [2.616, 8.915, 10.283], [4.007, 6.961, 5.555], [0.618, 5.868, 9.269], [1.641, 10.147, 14.124], [2.395, 1.121, 5.838], [9.278, 10.012, 9.127], [3.932, 3.888, 10.026], [0.201, 0.15, 6.922], [9.241, 6.435, 7.171], [7.943, 5.784, 7.862], [0.224, 1.957, 10.368], [3.154, 8.936, 8.771], [0.022, 8.361, 10.736], [3.204, 2.522, 9.562], [5.884, 4.93, 5.27], [5.688, 4.157, 21.713], [5.69, 7.658, 21.707], [8.215, 0.664, 21.908], [0.218, 7.783, 19.528], [8.212, 7.662, 21.904], [4.431, 0.658, 23.291], [5.358, 0.731, 19.471], [9.681, 4.16, 23.303], [2.961, 7.654, 21.898], [1.619, 9.778, 16.753], [6.916, 5.99, 20.011], [0.44, 0.67, 21.709], [8.843, 0.023, 16.682], [9.582, 5.828, 19.407], [4.432, 4.156, 23.296], [3.124, 0.163, 15.461], [2.962, 9.115, 18.123], [5.721, 2.41, 23.67], [7.203, 6.968, 14.478], [0.437, 4.158, 21.72], [9.681, 7.661, 23.292], [8.134, 6.123, 18.031], [0.201, 4.154, 19.693], [3.282, 2.404, 23.725], [3.674, 0.594, 18.028], [1.485, 7.317, 17.969], [0.473, 9.412, 23.654], [4.265, 2.539, 19.457], [1.849, 9.408, 22.186], [0.439, 7.656, 21.709], [2.965, 0.661, 21.9], [3.282, 9.406, 23.712], [6.05, 3.201, 15.919], [10.454, 1.007, 19.736], [5.613, 4.068, 19.655], [9.085, 5.509, 16.428], [8.531, 5.916, 23.724], [9.684, 0.662, 23.294], [5.692, 0.668, 21.711], [1.845, 2.408, 22.199], [6.632, 0.556, 17.901], [5.72, 9.409, 23.658], [2.353, 1.922, 16.061], [7.097, 5.91, 22.196], [2.632, 2.384, 18.067], [8.212, 4.161, 21.916], [4.052, 7.349, 18.09], [3.282, 5.911, 23.722], [5.487, 7.581, 19.584], [7.1, 9.412, 22.195], [1.57, 2.41, 20.118], [9.526, 2.395, 15.526], [7.998, 9.468, 18.225], [1.561, 5.962, 20.116], [4.43, 7.655, 23.286], [1.845, 5.905, 22.198], [8.534, 9.411, 23.722], [2.837, 5.766, 18.516], [0.471, 5.912, 23.67], [7.097, 2.412, 22.201], [4.313, 5.69, 19.888], [6.696, 2.404, 20.095], [6.9, 9.318, 19.992], [4.258, 9.162, 16.279], [5.067, 5.675, 15.583], [6.761, 7.767, 17.775], [1.645, 9.231, 19.869], [9.419, 2.65, 19.607], [8.533, 2.41, 23.73], [5.721, 5.909, 23.663], [0.473, 2.408, 23.673], [2.961, 4.157, 21.914], [10.211, 4.184, 14.737], [9.554, 9.674, 19.534], [5.712, 7.836, 15.633], [9.028, 4.761, 12.99], [4.42, 9.347, 19.658], [7.527, 1.624, 16.075], [7.082, 1.596, 14.042], [1.245, 5.198, 15.534], [9.361, 7.842, 17.836], [4.559, 0.787, 14.315], [5.735, 0.29, 12.073], [8.21, 8.453, 13.508], [6.782, 4.419, 13.761], [1.516, 4.184, 18.191], [0.318, 6.944, 16.158], [2.887, 5.573, 13.723], [0.245, 0.801, 16.135], [6.456, 4.818, 17.837], [0.823, 1.373, 18.049]]}, "structure_after_r2SCAN": {"cell_angstrom": [10.5, 10.5, 29.0], "elements": "Si Si O O O O O Si O O Si O O O Si O O O Si O O Si Si O O O O Si O O O O Si O Si O Si O Si O O O O O Si O Si Si Si O O Si Si O O O O O O Si O O O O O Si O Si Si O Si O O O O Hf O Hf Hf Hf O O O O O O Hf Hf Hf O O O Hf Hf Hf O O O O O Hf O O O O Hf Hf O O Hf O Hf O O O Hf Hf O O O Hf Hf O O Hf O Hf Hf O Hf O Hf O O O O O O O O O O O O In O In O O In O O O O O In Sr O In Sr In O O", "tags": "0001110101000000110010010001101100011110110111111000000001011011000101102221221221121121121221121121222211112222121212121211112221221111111122221111111111111111111", "positions_angstrom": [[7.484, 8.54, 6.234], [7.099, 0.85, 6.223], [1.597, 6.34, 5.892], [6.751, 9.727, 14.288], [5.079, 4.916, 12.183], [8.523, 9.596, 11.75], [4.735, 9.194, 8.901], [1.572, 7.939, 10.94], [6.748, 2.186, 5.356], [0.215, 0.484, 10.982], [2.865, 2.581, 6.359], [6.34, 3.605, 7.467], [8.898, 7.745, 6.281], [1.711, 3.65, 5.922], [1.023, 4.974, 6.534], [5.766, 0.5, 7.122], [2.356, 7.797, 14.945], [1.148, 4.488, 12.681], [5.43, 6.338, 5.998], [4.28, 2.982, 5.719], [6.091, 2.712, 11.053], [6.027, 9.98, 8.373], [9.657, 0.68, 8.053], [9.94, 2.893, 11.387], [5.428, 6.012, 7.613], [2.886, 7.628, 7.849], [1.308, 4.886, 8.136], [5.589, 4.652, 16.401], [1.786, 6.535, 10.183], [9.919, 5.189, 6.342], [6.567, 0.41, 9.588], [10.446, 8.486, 14.292], [6.574, 5.019, 8.25], [10.076, 2.051, 8.847], [5.82, 3.424, 5.926], [1.782, 2.467, 10.251], [5.657, 1.184, 10.687], [4.252, 4.368, 17.335], [1.561, 8.693, 13.888], [6.456, 7.503, 5.568], [4.14, 1.298, 10.093], [10.18, 5.2, 10.37], [7.07, 8.876, 7.782], [1.933, 7.858, 12.508], [5.334, 4.16, 10.808], [6.395, 4.942, 9.837], [10.285, 4.422, 11.819], [6.23, 0.612, 13.555], [9.696, 9.753, 10.675], [3.097, 2.569, 7.959], [2.08, 8.963, 5.763], [1.762, 10.338, 6.593], [2.645, 7.499, 6.244], [8.332, 1.097, 7.243], [2.472, 10.2, 8.037], [7.482, 9.965, 5.422], [10.321, 6.966, 8.292], [2.615, 8.941, 10.274], [4.007, 6.961, 5.555], [0.632, 5.876, 9.244], [1.992, 10.261, 13.857], [2.395, 1.121, 5.838], [9.314, 9.998, 9.115], [3.953, 3.906, 10.004], [0.201, 0.15, 6.922], [9.241, 6.435, 7.171], [7.943, 5.784, 7.862], [0.256, 1.978, 10.351], [3.154, 8.936, 8.771], [0.043, 8.371, 10.8], [3.224, 2.534, 9.551], [5.884, 4.93, 5.27], [5.936, 4.373, 21.454], [5.939, 7.874, 21.447], [8.464, 0.88, 21.648], [0.45, 8.009, 19.299], [8.461, 7.878, 21.645], [4.68, 0.874, 23.031], [5.587, 0.942, 19.216], [9.93, 4.376, 23.043], [3.21, 7.87, 21.638], [1.832, 9.999, 16.518], [7.158, 6.208, 19.762], [0.689, 0.886, 21.45], [9.046, 0.142, 16.399], [9.821, 6.039, 19.188], [4.681, 4.372, 23.037], [3.356, 0.403, 15.245], [3.2, 9.321, 17.868], [5.97, 2.626, 23.411], [7.418, 7.124, 14.418], [0.685, 4.374, 21.46], [9.93, 7.877, 23.032], [8.362, 6.312, 17.817], [0.429, 4.365, 19.446], [3.53, 2.62, 23.466], [3.913, 0.811, 17.759], [1.721, 7.546, 17.765], [0.721, 9.628, 23.394], [4.478, 2.722, 19.249], [2.098, 9.624, 21.927], [0.688, 7.872, 21.45], [3.214, 0.877, 21.641], [3.531, 9.622, 23.452], [6.287, 3.389, 15.71], [10.684, 1.215, 19.494], [5.808, 4.26, 19.396], [9.329, 5.635, 16.262], [8.78, 6.132, 23.465], [9.933, 0.878, 23.035], [5.94, 0.884, 21.452], [2.094, 2.624, 21.94], [6.875, 0.763, 17.664], [5.969, 9.625, 23.399], [2.542, 2.146, 15.833], [7.346, 6.126, 21.936], [2.842, 2.585, 17.834], [8.461, 4.377, 21.657], [4.292, 7.55, 17.833], [3.531, 6.127, 23.463], [5.716, 7.789, 19.335], [7.348, 9.628, 21.935], [1.803, 2.612, 19.864], [9.715, 2.576, 15.418], [8.228, 9.655, 17.975], [1.808, 6.167, 19.868], [4.678, 7.871, 23.026], [2.093, 6.121, 21.939], [8.782, 9.627, 23.463], [3.067, 5.974, 18.266], [0.72, 6.128, 23.411], [7.346, 2.628, 21.942], [4.542, 5.908, 19.643], [6.924, 2.628, 19.829], [7.132, 9.528, 19.746], [4.454, 9.379, 16.069], [5.234, 5.847, 15.377], [6.982, 7.966, 17.548], [1.871, 9.462, 19.64], [9.652, 2.856, 19.388], [8.782, 2.626, 23.47], [5.969, 6.125, 23.403], [0.722, 2.624, 23.414], [3.21, 4.373, 21.654], [10.42, 4.352, 14.662], [9.782, 9.889, 19.273], [5.872, 8.001, 15.49], [9.195, 4.896, 12.946], [4.65, 9.557, 19.396], [7.738, 1.786, 15.841], [7.37, 1.725, 13.805], [1.48, 5.372, 15.412], [9.58, 8.028, 17.616], [4.861, 1.1, 14.257], [5.805, 0.303, 12.023], [8.421, 8.626, 13.505], [6.953, 4.623, 13.591], [1.754, 4.39, 17.964], [0.546, 7.118, 15.985], [3.068, 5.66, 13.558], [0.438, 0.966, 15.915], [6.673, 5.043, 17.599], [1.028, 1.586, 17.806]]}, "run_times": ["melt and quench of 2 cells with the learned potential PET-MAD, 64 runs (163 atoms): 2,027 to 4,912 s each on 4 vCPUs (AMD EPYC, Intel Xeon).", "r²SCAN relaxation, 127 runs (163 atoms): 136 to 1,043 s each on 16 vCPUs (AMD EPYC, Intel Xeon).", "HSE06 single point, 4 runs (163 atoms): 420 to 833 s each on 16 vCPUs (AMD EPYC, Intel Xeon)."]}